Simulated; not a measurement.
{"formula": "Sc2Pd9Te", "space_group": "P4/mmm", "property": "electric field gradients and quadrupole couplings", "method": {"name": "r²SCAN", "program": "our DFT code", "known_error": "In our tests on 74 crystals, 83 quadrupole couplings of various elements lay typically 10% from the measured ones, and within 25% four times in five, though small ones can be far off."}, "notes": ["The gradients are for atoms at rest. Vzz is the tensor's principal value of largest size. A coupling is the size of eQVzz/h, for the isotope's tabulated quadrupole moment Q (Stone, IAEA, INDC(NDS)-0833, 2021). A site's number counts its element's sites in the structure's order.", "Spin–orbit coupling is left out, which can move the gradients at and beside Te. In our tests it moved some heavy elements' by next to nothing, and Bi's in Bi₂Se₃ by over half."], "caution": "Some of these results are doubtful; see the notes after them.", "structure": {"cell": {"a": 3.985, "c": 12.1}, "sites": [["Sc", "2g", 0, 0, 0.3387], ["Pd", "1c", 0.5, 0.5, 0], ["Pd", "2e", 0, 0.5, 0.5], ["Pd", "2h", 0.5, 0.5, 0.3347], ["Pd", "4i", 0, 0.5, 0.1718], ["Te", "1a", 0, 0, 0]], "relaxed_in": "r²SCAN", "starting_structure": "a calculated one from the Alexandria database"}, "values": {"sites": {"Sc": {"Vzz_1e21_V_per_m2": 0.19, "asymmetry": 0.0, "Vzz_axis": "along c", "isotope": "45Sc", "quadrupole_coupling_size_MHz": 1.0, "highest_NQR_line_MHz": 0.215}, "Pd1": {"Vzz_1e21_V_per_m2": -8.09, "asymmetry": 0.0, "isotope": "105Pd", "quadrupole_coupling_size_MHz": 129, "highest_NQR_line_MHz": 38.7}, "Pd2": {"Vzz_1e21_V_per_m2": -9.27, "asymmetry": 0.12, "isotope": "105Pd", "quadrupole_coupling_size_MHz": 148, "highest_NQR_line_MHz": 44.3}, "Pd3": {"Vzz_1e21_V_per_m2": -8.73, "asymmetry": 0.0, "isotope": "105Pd", "quadrupole_coupling_size_MHz": 139, "highest_NQR_line_MHz": 41.8}, "Pd4": {"Vzz_1e21_V_per_m2": -8.95, "asymmetry": 0.17, "isotope": "105Pd", "quadrupole_coupling_size_MHz": 143, "highest_NQR_line_MHz": 42.6}, "Te": {"Vzz_1e21_V_per_m2": 14.3, "asymmetry": 0.0}}}, "ground_state": {"method": "r²SCAN", "program": "our DFT code", "energy_above_hull_meV_per_atom": 40, "magnetic_order": "none"}, "notes_on_the_results": {"notes": ["The gradient at Pd1, Pd2, Pd3 and Pd4 is what is left of large parts that cancel. In our repeats of gradients over 0.3 × 10²¹ V/m² that passed our other checks, our DFT code's and VASP's sizes differed by over a quarter at 3 of 36 sites of Pd and 12 of 55 of Pt.", "At Pd1, Pd2, Pd3, Pd4 and Te, a coarser mesh of k-points may change the gradient by up to a quarter, or by 0.04 × 10²¹ V/m² where it is small."]}, "run_times": {"this_property": ["Our DFT code, r²SCAN single point with electric field gradients (12 atoms, 972 k-points): 15 s on 16 vCPUs (AMD EPYC).", "Our DFT code, r²SCAN single point with electric field gradients (12 atoms, 486 k-points): 33 s on 4 vCPUs (AMD EPYC).", "Together these used 6.2 vCPU-minutes."]}}